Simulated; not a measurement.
{"formula": "Nd2BiN", "space_group": "P4/nmm", "property": "Seebeck coefficient against doping and temperature", "of": {"carriers": "electrons"}, "method": {"name": "Boltzmann equation at a constant relaxation time, on r²SCAN's bands with spin–orbit coupling and without rVV10", "program": "VASP 6.6.1 and BoltzTraP2 26.3.1", "known_error": "In our tests on six undoped semimetals at 300 K, it had the wrong sign in four, and missed the measured coefficients by 9 to 177 μV/K. In later tests with our DFT code on ScAs and WSi₂, whose bands overlap by over 1 eV, it had the right signs, and missed their small coefficients by up to 7 μV/K. Our only test on a doped crystal whose bands overlap by over 0.1 eV in r²SCAN was Cu₃SbSe₄, which is really a semiconductor, and there it missed measured coefficients by up to 340 μV/K."}, "notes": ["The bands are VASP's, with its own PAW files, since our DFT code can't give spin–orbit coupling with the PAW files that we made to hold 4f in the core. So their gap without the coupling can differ from the ground state's.", "BoltzTraP2 interpolated the bands from 593 k-points that symmetry leaves distinct, and misses further points near the edges by about 1 meV.", "Each mass is that of one parabolic band with as many electrons and the same conductivity or Seebeck coefficient. Those are of the electrons alone, and count the undoped crystal's own among them.", "The values without an axis are for grains of all orientations side by side.", "While one sign of carrier conducts, the coefficient depends on how the relaxation time changes with energy, and not on its length. The second set of values has scattering in proportion to the density of states, which in doped crystals missed measurements by more, nearly always falling short, and sometimes had the wrong sign. Among undoped semimetals it had the measured sign in CoSi, NbP, NbAs, TaAs and ScAs, but on r²SCAN's bands not in Fe₂VAl.", "Doping only moves the Fermi level in the static crystal's bands, which is crude at 10²¹ per cm³. Phonon drag and polarons are left out, and whether the crystal can be so doped or so heated isn't calculated.", "The remaining notes are on the crystal's structure and ground state.", "Nd is calculated as trivalent, with its 4f electrons held in the core, so their moment and levels are left out. Its PAW file is pslibrary's, regenerated with an added f projector that was set by agreement with VASP.", "The ground state's values with spin–orbit coupling are our DFT code's without it, plus the changes that VASP finds in r²SCAN, since our DFT code can't add it with our PAW files that hold 4f electrons in the core."], "caution": "Some of these results are doubtful; see the notes after them.", "values": {"net_doping_per_cm3": [1e+18, 1e+19, 1e+20, 1e+21], "seebeck_coefficient_microvolt_per_K": {"300 K": [10, 10, 7, -27], "600 K": [3, 2, -8, -55], "900 K": [-5, -6, -17, -73]}, "seebeck_coefficient_with_scattering_by_density_of_states_microvolt_per_K": {"300 K": [-6, -7, -17, -8], "600 K": [-4, -5, -14, -24], "900 K": [-6, -6, -13, -35]}, "seebeck_coefficient_by_axis_microvolt_per_K": {"a": {"300 K": [-18, -17, -15, -29], "600 K": [-45, -46, -51, -61], "900 K": [-64, -65, -73, -84]}, "c": {"300 K": [64, 64, 61, -9], "600 K": [89, 89, 86, -11], "900 K": [102, 102, 100, 11]}}, "conductivity_over_relaxation_time_1e18_per_ohm_m_s": {"300 K": [26, 26, 25, 55], "600 K": [28, 28, 28, 54], "900 K": [33, 33, 34, 55]}, "conductivity_over_relaxation_time_by_axis_1e18_per_ohm_m_s": {"a": {"300 K": [26, 26, 27, 73], "600 K": [27, 28, 29, 72], "900 K": [32, 32, 34, 73]}, "c": {"300 K": [26, 26, 22, 17], "600 K": [31, 30, 27, 18], "900 K": [36, 36, 32, 20]}}, "undoped_seebeck_coefficient_microvolt_per_K": {"300 K": 10, "600 K": 3, "900 K": -5}, "undoped_seebeck_coefficient_with_scattering_by_density_of_states_microvolt_per_K": {"300 K": -6, "600 K": -4, "900 K": -6}, "undoped_seebeck_coefficient_by_axis_microvolt_per_K": {"a": {"300 K": -18, "600 K": -45, "900 K": -64}, "c": {"300 K": 64, "600 K": 89, "900 K": 102}}, "undoped_conductivity_over_relaxation_time_1e18_per_ohm_m_s": {"300 K": 26, "600 K": 28, "900 K": 33}, "undoped_conductivity_over_relaxation_time_by_axis_1e18_per_ohm_m_s": {"a": {"300 K": 26, "600 K": 27, "900 K": 32}, "c": {"300 K": 26, "600 K": 31, "900 K": 36}}, "undoped_carriers_of_each_sign_per_cm3": {"300 K": 1.8e+20, "600 K": 2.3e+20, "900 K": 2.9e+20}, "fermi_level_above_the_conduction_band_bottom_eV": {"300 K": [0.18, 0.19, 0.21, 0.42], "600 K": [0.19, 0.19, 0.21, 0.41], "900 K": [0.19, 0.19, 0.21, 0.4]}, "conductivity_mass_in_electron_masses": {"300 K": [0.4, 0.4, 0.43, 0.52], "600 K": [0.43, 0.43, 0.44, 0.53], "900 K": [0.46, 0.46, 0.47, 0.55]}, "seebeck_mass_in_electron_masses": {"300 K": [0.51, 0.51, 0.57, 0.9], "600 K": [0.69, 0.7, 0.75, 1.0], "900 K": [0.82, 0.82, 0.85, 1.0]}, "highest_power_factor_over_relaxation_time_1e10_W_per_m_K2_s": {"300 K": 6.4, "600 K": 16, "900 K": 29}, "doping_at_that_power_factor_per_cm3": {"300 K": 6e+20, "600 K": 1e+21, "900 K": 1e+21}, "seebeck_coefficient_at_that_power_factor_microvolt_per_K": {"300 K": -41, "600 K": -55, "900 K": -73}, "overlap_of_these_bands_eV": 0.29}, "structure": {"origin_choice": 2, "cell": {"a": 4.705, "c": 9.347}, "sites": [["Nd", "2a", 0.75, 0.25, 0], ["Nd", "2c", 0.25, 0.25, 0.3262], ["Bi", "2c", 0.25, 0.25, 0.6942], ["N", "2c", 0.25, 0.25, 0.0826]], "relaxed_in": "r²SCAN+rVV10", "starting_structure": "a calculated one from the Materials Project"}, "ground_state": {"method": "r²SCAN+rVV10", "program": "our DFT code", "energy_above_hull_meV_per_atom": 10, "magnetic_order_without_4f_moments": "none"}, "notes_on_the_results": {"notes": ["The undoped crystal's own electrons and holes change the coefficient by 10 μV/K or more up to 10²⁰ per cm³ at 300 K, up to 10²⁰ at 600 K and up to 10²¹ at 900 K, and the second set's often at heavier doping and lower temperature too. Those values, of which some even have their sign reversed, hang on the overlap, and on giving electrons and holes the same relaxation time. r²SCAN can close a real gap. In our DFT code and without spin–orbit coupling, HSE06 gives these bands no gap.", "The bands have an overlap of 0.29 eV, against an overlap of 0.34 eV without spin–orbit coupling. A narrow gap or an overlap can change much with the method, and these results with it. The 4f electrons of Nd are held in the core. That leaves out their moments, which would scatter the carriers, and their levels, which may lie in the gap and trap them.", "Within 0.3 eV of their bottom, the conduction bands have minima at a point near k = (0.06, 0.05, 0.5) (4 valleys), at a point near k = (0, 0, 0.27) (2 valleys, 0.14 eV higher) and at Z (one valley, 0.23 eV higher). Here k is in the reciprocal axes of the conventional cell. Valleys with a barrier of under 15 meV between them count as one.", "If the real crystal has a gap, even HSE06 may leave it too narrow or closed, since the structure was relaxed without one, which can move the bonds that set it.", "The undoped values hang on the overlap, and the coefficient above all on the assumption that electrons and holes have the same relaxation time. At 300 and 600 K the two sets disagree even in its sign, so the bands alone don't settle it.", "The highest power factor is sought among the dopings of 10¹⁷ to 10²¹ per cm³ that give the coefficient the carriers' own sign, and leave the Fermi level within 0.5 eV of the overlap. At 600 and 900 K it is still rising at one of those limits. At 300, 600 and 900 K its coefficient is under 100 μV/K in size, so the carriers' own conduction of heat would leave a poor thermoelectric.", "The remaining notes are on the crystal's structure and ground state.", "The ground state's bands, in r²SCAN+rVV10, touch or overlap only slightly, and that functional can close a real gap."]}, "run_times": {"this_property": ["VASP, r²SCAN single point, 2 runs (8 atoms): 84 s (32 k-points, light settings) and 3.5 min (216 k-points) on 4 vCPUs (Intel Xeon).", "VASP, r²SCAN single point with band energies (8 atoms, 216 k-points, bands at 290 k-points): 6.6 min on 16 vCPUs (AMD EPYC).", "VASP, r²SCAN+SOC single point with band energies, 4 runs (8 atoms, 294 k-points): from 15 min (bands at 30 k-points) to 52 min (bands at 254 k-points) on 16 vCPUs (AMD EPYC), summing to 2.4 h.", "BoltzTraP2, band interpolation and Boltzmann transport (8 atoms, 16 bands, 593 irreducible k-points): 19 s on 4 vCPUs (AMD EPYC).", "BoltzTraP2, band interpolation and search for valleys (8 atoms, 16 bands, 593 irreducible k-points): 19 s on 4 vCPUs (AMD EPYC).", "Together these used 40 vCPU-hours."]}}